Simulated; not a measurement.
{"material": "amorphous SiO₂/largely crystalline HfO₂ with an oxide layer of 50% Ca and 50% Y", "family": "dipole layers between amorphous silica and largely crystalline hafnia", "design": {"dopant": "Ca", "codopant": "Y", "share": 50}, "added_cations_1e14_per_cm2": {"Ca": 3.63, "Y": 3.63}, "method": "Learned potentials made this structure. NEP89 quenched the two films, and PET-MAD relaxed them, and then, with every mass set to 25 u, melted the middle of the stack at 5000 K, held it at 3200 K for 4.5 ps, cooled it to 1400 K in 9 ps and then to 100 K, and relaxed it. r²SCAN at 500 eV (PAW, Γ point, dipole correction) then relaxed it for up to 12 steps, towards 0.12 eV/Å. Atoms tagged 0 stayed where the potentials put them, and those tagged 2 moved as one body. The undoped stacks' and crystalline oxides' values were calculated beforehand in the DFT code, with the same PAW files. A threshold shift is the vacuum step of a blank, which is the same stack with a layer of HfO₂, less this stack's.", "check_against_measurements": "This method missed its check: for six elements, differences between mean shifts were 0.32 V off, where 0.25 was allowed and predicting no change gives 0.44. That supports a large change's direction, and not its size. The other quantities are unchecked. No measured shift was compared for Ca. Measured with Y alone, in other stacks: −0.14 V for 0.1 nm of its oxide, and −0.22 V for 0.7 nm (Zheng et al., IEEE Transactions on Electron Devices, 2022).", "limits": "There is no silicon channel, gate metal or fixed charge, and the layer was put at the interface by hand. The potentials have no explicit long-range electrostatics. PET-MAD's energies favour large dipoles more than r²SCAN's do, so it probably exaggerates differences between layers. The slab's free faces can set its gap. The melt's height is fixed by an assumed volume for each oxide, which the added thickness mostly repeats.", "note": "This is one small glass. Its step scatters from glass to glass by 0.6 to 1.2 V, depending on the layer, so only the mean of many is a prediction. A state's shares are as the DFT code divides it among the atoms, and another division would give other shares.", "zero_of_the_shifts": "The blank only adds HfO₂ to HfO₂, which should shift nothing, yet its vacuum step lies 0.26 ± 0.05 V from that of the stack with no layer, for an unknown cause. So the zero of these shifts is unsure by about that much, and those from the blank were mostly more negative than the measured ones.", "threshold_shift_of_all_cells_V": {"mean": -0.735, "standard_error": 0.08, "cells": 128, "mean_from_the_stack_with_no_layer": -0.47}, "r2SCAN": {"vacuum_step_hafnia_less_silica_eV": -0.011, "slab_gap_eV": 4.172, "highest_filled_state_shares": {"O": 0.95, "Si": 0.0, "Hf": 0.04, "Y": 0.0, "Ca": 0.01}, "lowest_empty_state_shares": {"O": 0.71, "Si": 0.23, "Hf": 0.01, "Y": 0.04, "Ca": 0.01}, "threshold_shift_V": -1.685, "largest_force_left_eV_per_angstrom": 0.099, "dopants": {"Ca": {"effective_coordination_number": 5.33, "oxygen_bond_angstrom": 2.388, "share_of_its_oxygens_on_Si": 0.56, "share_of_its_oxygens_on_Hf": 0.44}, "Y": {"effective_coordination_number": 4.67, "oxygen_bond_angstrom": 2.243, "share_of_its_oxygens_on_Si": 0.55, "share_of_its_oxygens_on_Hf": 0.45}}, "Si_O_Si_bridges": 43, "oxygens_on_one_Si": 10, "O_O_bonds": 0}, "structure_from_the_learned_potentials": {"cell_angstrom": [10.5, 10.5, 29.0], "elements": "O O O O O Si Si O O O O O O O Si O O Si O O O Si Si Si Si O O Si O O O Si O Si O O O O O O O Si O O O Si O Si O O Si Si O O Si O Si O O Si Si O O O Si O Si O O Si O Si O O O O Hf Hf O Hf Hf O O O O O O O O Hf O O Hf Hf O Hf O Hf Hf O O O Hf O Hf Hf O Hf O Hf O O O O Hf O Hf Hf O Hf O Hf O Hf O O O O O O O O O O O O O O O Hf Hf Hf O O Y O O Ca Y Y Ca O Ca O O O Ca O Y O O O", "tags": "000100001100000111100001011101001111100100100110101111101101001110011110211212212211111222212122211111211222112122121222111211122212112221212112111111111111111111", "positions_angstrom": [[8.595, 2.858, 5.276], [7.49, 2.323, 7.586], [4.572, 2.184, 7.87], [4.487, 6.585, 11.902], [8.938, 7.068, 8.527], [7.246, 3.088, 6.177], [4.482, 1.883, 6.281], [7.182, 4.684, 6.46], [7.742, 2.875, 12.165], [5.004, 0.13, 9.309], [0.291, 10.341, 7.94], [3.583, 8.041, 5.824], [9.866, 8.601, 6.234], [5.073, 6.066, 6.388], [10.054, 2.414, 5.878], [10.424, 4.823, 11.882], [1.396, 6.664, 13.383], [4.838, 1.729, 9.386], [3.535, 2.165, 10.262], [5.875, 2.416, 5.597], [7.478, 7.368, 6.426], [3.532, 6.531, 6.428], [8.811, 2.454, 8.508], [5.458, 7.838, 11.382], [6.568, 6.095, 6.963], [9.328, 3.491, 9.69], [2.709, 10.262, 10.553], [3.7, 2.842, 13.237], [2.935, 6.519, 7.949], [3.393, 5.033, 10.025], [10.207, 0.818, 5.54], [3.209, 9.513, 6.412], [5.688, 4.461, 11.316], [10.15, 9.032, 11.868], [0.979, 9.442, 12.648], [0.9, 1.755, 10.824], [8.879, 1.106, 9.455], [2.65, 5.409, 5.614], [6.499, 6.269, 8.584], [6.138, 2.253, 10.181], [4.184, 0.282, 6.036], [2.167, 3.931, 6.155], [0.797, 5.467, 9.504], [8.343, 9.506, 8.053], [10.048, 2.59, 7.488], [7.713, 6.692, 9.589], [2.705, 1.646, 12.676], [9.527, 10.202, 8.95], [8.548, 5.643, 10.435], [0.786, 3.398, 5.452], [4.202, 5.079, 11.417], [2.386, 1.3, 11.061], [10.028, 9.372, 10.241], [4.408, 8.339, 10.224], [10.451, 6.176, 12.913], [2.064, 4.099, 7.79], [3.768, 9.61, 9.489], [3.366, 4.276, 12.549], [1.741, 9.798, 5.816], [9.981, 4.895, 10.305], [8.673, 8.107, 7.258], [3.147, 9.31, 8.014], [9.602, 5.838, 14.259], [9.753, 7.46, 12.09], [8.813, 10.469, 14.041], [3.262, 2.797, 5.751], [2.335, 5.307, 8.86], [6.91, 7.593, 10.679], [7.275, 0.266, 14.365], [6.263, 2.976, 11.656], [8.919, 10.07, 12.37], [0.245, 10.005, 6.35], [3.928, 2.699, 23.657], [4.64, 2.733, 19.975], [10.288, 9.656, 20.067], [1.486, 2.698, 23.718], [1.087, 9.732, 18.394], [2.636, 4.448, 23.292], [9.136, 7.947, 21.704], [3.584, 8.754, 16.318], [0.047, 6.197, 22.194], [9.176, 9.703, 23.654], [3.493, 10.018, 14.736], [10.325, 4.476, 18.224], [2.316, 1.216, 18.374], [1.576, 9.636, 16.407], [2.542, 6.126, 19.846], [9.176, 2.702, 23.656], [6.734, 2.7, 23.711], [2.635, 0.947, 23.291], [6.416, 0.95, 21.893], [7.581, 7.991, 17.806], [7.882, 4.449, 23.285], [3.974, 4.61, 19.489], [1.486, 9.696, 23.716], [0.049, 2.699, 22.188], [9.138, 0.956, 21.7], [0.934, 2.648, 18.139], [3.942, 0.852, 19.505], [4.885, 7.953, 17.997], [10.457, 2.635, 20.042], [5.672, 9.351, 16.11], [2.635, 7.946, 23.294], [2.423, 4.148, 18.18], [1.054, 6.216, 18.478], [5.297, 6.2, 22.184], [6.411, 4.45, 21.894], [7.882, 7.949, 23.286], [3.395, 7.141, 15.318], [8.987, 1.046, 19.643], [3.888, 0.95, 21.706], [10.238, 6.274, 20.056], [6.735, 6.2, 23.709], [3.928, 9.702, 23.663], [8.864, 7.954, 19.487], [3.887, 7.954, 21.707], [3.685, 7.856, 19.636], [7.885, 0.95, 23.283], [1.164, 0.949, 21.902], [0.051, 9.697, 22.187], [7.732, 6.19, 19.55], [8.749, 4.458, 19.499], [0.674, 2.876, 16.18], [5.298, 2.699, 22.185], [5.066, 6.232, 20.078], [7.802, 9.913, 19.391], [10.226, 0.866, 18.048], [1.162, 4.45, 21.906], [1.488, 6.197, 23.724], [3.931, 6.2, 23.66], [2.62, 9.66, 19.739], [6.736, 9.7, 23.712], [4.773, 5.096, 17.622], [3.555, 2.96, 14.832], [9.133, 4.456, 21.701], [3.884, 4.454, 21.704], [9.176, 6.199, 23.665], [10.341, 7.945, 18.071], [1.164, 7.944, 21.905], [6.202, 9.496, 18.168], [5.297, 9.7, 22.188], [6.578, 6.158, 17.557], [5.136, 9.623, 20.013], [6.413, 7.951, 21.895], [9.732, 4.536, 16.022], [1.066, 5.83, 16.429], [6.599, 6.519, 15.663], [1.537, 0.898, 14.861], [9.52, 1.798, 11.824], [6.899, 8.344, 14.63], [5.283, 0.874, 15.122], [7.957, 4.708, 17.425], [0.409, 7.787, 15.395], [5.074, 0.667, 17.862], [2.367, 7.853, 17.997], [5.225, 2.373, 12.818], [2.964, 8.29, 13.137], [9.849, 1.225, 14.011], [3.122, 4.989, 16.068], [5.606, 8.631, 12.753], [9.117, 9.067, 14.803], [7.87, 2.659, 19.466]]}, "structure_after_r2SCAN": {"cell_angstrom": [10.5, 10.5, 29.0], "elements": "O O O O O Si Si O O O O O O O Si O O Si O O O Si Si Si Si O O Si O O O Si O Si O O O O O O O Si O O O Si O Si O O Si Si O O Si O Si O O Si Si O O O Si O Si O O Si O Si O O O O Hf Hf O Hf Hf O O O O O O O O Hf O O Hf Hf O Hf O Hf Hf O O O Hf O Hf Hf O Hf O Hf O O O O Hf O Hf Hf O Hf O Hf O Hf O O O O O O O O O O O O O O O Hf Hf Hf O O Y O O Ca Y Y Ca O Ca O O O Ca O Y O O O", "tags": "000100001100000111100001011101001111100100100110101111101101001110011110211212212211111222212122211111211222112122121222111211122212112221212112111111111111111111", "positions_angstrom": [[8.595, 2.858, 5.276], [7.49, 2.323, 7.586], [4.572, 2.184, 7.87], [4.54, 6.563, 11.864], [8.938, 7.068, 8.527], [7.246, 3.088, 6.177], [4.482, 1.883, 6.281], [7.182, 4.684, 6.46], [7.769, 2.901, 12.117], [5.034, 0.098, 9.285], [0.291, 10.341, 7.94], [3.583, 8.041, 5.824], [9.866, 8.601, 6.234], [5.073, 6.066, 6.388], [10.054, 2.414, 5.878], [10.428, 4.783, 11.814], [1.391, 6.646, 13.18], [4.868, 1.697, 9.368], [3.556, 2.125, 10.222], [5.875, 2.416, 5.597], [7.478, 7.368, 6.426], [3.532, 6.531, 6.428], [8.811, 2.454, 8.508], [5.475, 7.832, 11.331], [6.568, 6.095, 6.963], [9.34, 3.479, 9.669], [2.74, 10.22, 10.55], [3.731, 2.768, 13.152], [2.935, 6.519, 7.949], [3.38, 5.02, 10.027], [10.207, 0.818, 5.54], [3.209, 9.513, 6.412], [5.702, 4.432, 11.244], [10.11, 9.044, 11.82], [0.921, 9.482, 12.615], [0.907, 1.713, 10.686], [8.873, 1.103, 9.441], [2.65, 5.409, 5.614], [6.499, 6.269, 8.584], [6.185, 2.23, 10.121], [4.184, 0.282, 6.036], [2.167, 3.931, 6.155], [0.787, 5.49, 9.462], [8.343, 9.506, 8.053], [10.048, 2.59, 7.488], [7.719, 6.683, 9.58], [2.677, 1.634, 12.59], [9.527, 10.202, 8.95], [8.536, 5.607, 10.398], [0.786, 3.398, 5.452], [4.232, 5.061, 11.397], [2.385, 1.271, 10.989], [10.059, 9.356, 10.196], [4.414, 8.286, 10.163], [10.431, 6.177, 12.78], [2.064, 4.099, 7.79], [3.794, 9.588, 9.474], [3.416, 4.249, 12.543], [1.741, 9.798, 5.816], [9.981, 4.886, 10.254], [8.673, 8.107, 7.258], [3.147, 9.31, 8.014], [9.538, 5.87, 14.09], [9.732, 7.461, 11.964], [8.76, 10.479, 13.936], [3.262, 2.797, 5.751], [2.335, 5.307, 8.86], [6.939, 7.608, 10.65], [7.252, 0.3, 14.293], [6.294, 2.957, 11.594], [8.862, 10.08, 12.26], [0.245, 10.005, 6.35], [3.863, 2.545, 23.299], [4.6, 2.581, 19.628], [10.243, 9.503, 19.713], [1.422, 2.544, 23.36], [1.051, 9.607, 18.086], [2.571, 4.294, 22.934], [9.071, 7.793, 21.345], [3.562, 8.626, 16.046], [-0.017, 6.043, 21.835], [9.112, 9.549, 23.296], [3.473, 9.95, 14.52], [10.264, 4.321, 17.876], [2.28, 1.098, 18.068], [1.542, 9.495, 16.121], [2.5, 5.976, 19.532], [9.111, 2.548, 23.298], [6.67, 2.546, 23.353], [2.57, 0.794, 22.933], [6.351, 0.796, 21.535], [7.542, 7.844, 17.442], [7.817, 4.295, 22.927], [3.924, 4.454, 19.152], [1.422, 9.542, 23.358], [-0.016, 2.545, 21.83], [9.074, 0.802, 21.342], [0.895, 2.515, 17.8], [3.906, 0.709, 19.17], [4.863, 7.78, 17.67], [10.395, 2.494, 19.69], [5.638, 9.213, 15.832], [2.57, 7.792, 22.936], [2.352, 4.035, 17.877], [1.024, 6.039, 18.159], [5.232, 6.046, 21.825], [6.347, 4.296, 21.536], [7.818, 7.795, 22.928], [3.382, 7.05, 15.012], [8.945, 0.907, 19.287], [3.823, 0.796, 21.348], [10.184, 6.122, 19.701], [6.671, 6.046, 23.351], [3.864, 9.548, 23.305], [8.829, 7.799, 19.126], [3.822, 7.8, 21.348], [3.645, 7.688, 19.296], [7.82, 0.796, 22.925], [1.099, 0.795, 21.544], [-0.014, 9.543, 21.829], [7.685, 6.044, 19.189], [8.696, 4.304, 19.154], [0.671, 2.755, 15.851], [5.233, 2.545, 21.826], [5.025, 6.072, 19.714], [7.781, 9.765, 19.037], [10.197, 0.73, 17.695], [1.097, 4.296, 21.548], [1.424, 6.043, 23.366], [3.866, 6.046, 23.302], [2.596, 9.509, 19.384], [6.671, 9.546, 23.353], [4.725, 4.927, 17.289], [3.619, 2.837, 14.741], [9.068, 4.302, 21.343], [3.82, 4.3, 21.346], [9.112, 6.045, 23.307], [10.304, 7.79, 17.712], [1.099, 7.79, 21.547], [6.168, 9.34, 17.863], [5.232, 9.547, 21.83], [6.517, 6.001, 17.231], [5.098, 9.472, 19.668], [6.348, 7.797, 21.536], [9.682, 4.377, 15.703], [1.029, 5.68, 16.112], [6.513, 6.368, 15.34], [1.499, 0.741, 14.633], [9.544, 1.814, 11.752], [6.936, 8.24, 14.461], [5.246, 0.822, 15.074], [7.902, 4.556, 17.072], [0.341, 7.709, 15.257], [5.037, 0.519, 17.528], [2.329, 7.68, 17.67], [5.233, 2.306, 12.688], [2.927, 8.302, 12.944], [9.8, 1.234, 13.882], [3.091, 4.894, 15.752], [5.614, 8.668, 12.66], [9.105, 9.06, 14.643], [7.821, 2.504, 19.078]]}, "run_times": ["melt and quench of 2 cells with the learned potential PET-MAD, 64 runs (162 atoms): 2,284 to 5,014 s each on 4 vCPUs (AMD EPYC, Intel Xeon).", "r²SCAN relaxation, 128 runs (162 atoms): 101 to 951 s each on 16 vCPUs (AMD EPYC, Intel Xeon).", "HSE06 single point, 4 runs (162 atoms): 421 to 576 s each on 16 vCPUs (AMD EPYC)."]}